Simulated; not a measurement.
{"material": "an amorphous solid of 70.0% TeO₂, 30.0% B₂O₃ by moles", "nominal_atomic_percent": {"B": 16.67, "O": 63.89, "Te": 19.44}, "how_its_cells_were_made": "The learned potential PET-MAD-S 1.6 cooled 6 melts of about 98 atoms (starting temperature 3000 to 4000 K) at 81 to 110 K/ps, with its pressure corrected to DFT's, to 45% of their starting temperature, and then to 300 K in a few ps. VASP, in r²SCAN+rVV10 without spin, then relaxed each glass's atoms and volume at 0 K. Springs kept the hot anions from pairing. So fast a quench leaves more disorder than a real glass has, and the composition may really crystallise or unmix.", "cell": "Number 4 of 6. One cell's values scatter about the glass's.", "atoms_in_the_cell": {"B": 16, "O": 62, "Te": 19}, "structure": {"method": "A learned potential's quench, last relaxed in r²SCAN+rVV10 by our DFT code.", "cubic_cell_side_angstrom": 11.056, "positions_angstrom": {"B": [[2.05, 9.54, 5.05], [1.71, 3.53, 5.7], [4.49, 6.56, 8.44], [10.71, 8.95, 4.74], [10.78, 1.8, 3.63], [4.05, 10.72, 11.06], [7.82, 6.52, 1.9], [1.54, 0.98, 5.22], [3.92, 8.58, 9.84], [4.72, 1.98, 0.75], [3.11, 4.88, 3.87], [6.37, 8.31, 1.52], [0.91, 4.08, 8.01], [1.91, 10.57, 0.84], [1.08, 9.06, 2.76], [10.11, 2.21, 8.23]], "O": [[10.68, 9.25, 10.32], [9.37, 4.77, 3.88], [6.95, 2.49, 6.48], [10.37, 7.71, 8.07], [5.64, 2.96, 0.55], [2.95, 8.01, 10.6], [2.18, 9.24, 3.63], [8.78, 10.0, 8.41], [7.56, 4.47, 10.44], [9.92, 5.84, 6.35], [3.72, 2.21, 1.7], [5.11, 2.55, 4.28], [0.63, 0.94, 4.18], [1.22, 7.84, 1.9], [4.24, 9.93, 9.97], [3.5, 5.76, 9.23], [11.05, 2.54, 2.52], [9.45, 8.79, 5.34], [0.09, 1.52, 9.0], [7.88, 7.36, 7.05], [2.84, 3.99, 4.83], [0.72, 9.1, 5.58], [2.19, 5.8, 3.4], [9.04, 6.04, 1.61], [6.56, 8.15, 5.07], [8.09, 7.47, 9.74], [0.45, 3.88, 5.01], [4.66, 7.92, 8.9], [6.65, 4.97, 4.97], [1.8, 4.23, 6.99], [8.0, 10.18, 0.03], [3.09, 8.73, 5.78], [7.65, 7.9, 1.84], [1.87, 2.1, 5.9], [1.6, 0.24, 10.76], [0.93, 10.2, 1.73], [10.84, 8.94, 3.4], [10.7, 3.48, 7.73], [7.78, 4.72, 7.46], [4.19, 6.51, 6.99], [8.78, 2.35, 8.89], [1.93, 7.64, 8.1], [7.23, 10.1, 3.41], [4.36, 5.02, 3.24], [9.55, 1.95, 4.3], [1.11, 4.55, 9.26], [5.69, 3.25, 8.9], [10.06, 0.76, 0.26], [2.35, 5.62, 0.65], [6.66, 5.85, 2.25], [4.77, 0.83, 0.01], [3.23, 10.33, 1.05], [5.36, 8.54, 2.45], [9.28, 0.17, 2.57], [10.06, 3.36, 10.86], [7.85, 0.18, 5.56], [9.72, 1.39, 7.07], [5.75, 5.81, 8.62], [6.0, 8.41, 0.21], [4.98, 0.2, 3.03], [2.31, 10.92, 5.43], [8.5, 3.35, 1.78]], "Te": [[5.64, 4.59, 10.26], [1.82, 6.42, 9.87], [10.08, 4.4, 2.13], [9.76, 10.01, 0.98], [8.24, 7.32, 5.17], [9.0, 6.3, 8.22], [7.95, 0.88, 3.72], [8.28, 2.7, 10.9], [2.48, 7.07, 6.41], [2.84, 6.93, 1.93], [6.05, 4.15, 7.06], [0.51, 1.88, 10.81], [3.76, 1.54, 3.51], [5.55, 9.54, 4.06], [7.13, 9.08, 9.76], [6.14, 4.25, 3.33], [9.75, 4.0, 5.66], [7.86, 1.0, 7.34], [10.61, 9.54, 8.47]]}}, "density": {"method": "The volume that VASP's r²SCAN+rVV10 gave after the learned potential's quench.", "known_error": "It was 4% from the measured density (root mean square) in 45 oxide glasses and dense films.", "g_per_cm3": 4.41}, "thermal_conductivity": {"method": "Calculated by the harmonic theory of Allen and Feldman, in r²SCAN+rVV10 without spin, by our plane-wave PAW DFT code. That relaxed the cell's atoms again at its volume, to 0.003 eV/Å, and found its force constants by perturbation theory, at 500 eV and Γ. They were interpolated to 4×4×4 wavevectors, with the long-ranged forces of the Born charges. A mode's diffusivity sums its couplings to the others by the heat flux, and we gave that sum's delta function a Gaussian's standard deviation of 1.4 meV, which is four spacings of the lower half of the modes. The modes have Bose–Einstein statistics, and the structure is frozen at every temperature. Anharmonicity, the long free paths of sound waves, any electrons' heat and a film's interfaces are left out.", "known_error": "It usually reads low, and it failed its check on films. For about 55 bulk oxide glasses at room temperature, it gave a median 0.8 of the measured value, and 0.65 to 1.1 for eight in ten. About a quarter of those were measured as diffusivities, which we multiplied by our own heat capacities. For 19 oxide and nitride films the median was 0.8 too, but that range was 0.5 to 1.6, and it predicted the changes between one laboratory's films no better than assuming none. In–Zn and In–Ga–Zn oxides read 0.45 to 0.75, and no oxide of Hf or Zr could be checked. Other temperatures are nearly unchecked, and the cold values can be much lower still, as Si₃N₄'s was at 100 K.", "at_300_k_w_per_m_k": 0.47, "along_x_y_and_z_at_300_k_w_per_m_k": [0.369, 0.503, 0.539], "by_temperature_w_per_m_k": {"100 K": 0.273, "150 K": 0.348, "200 K": 0.401, "250 K": 0.44, "300 K": 0.47, "400 K": 0.512, "500 K": 0.538, "600 K": 0.556}}, "dielectric_response": {"method": "Perturbation theory in r²SCAN+rVV10 by our DFT code, on a shifted 2×2×2 mesh, with the ions' part from the harmonic modes at Γ. One soft mode can dominate that part in a cell.", "known_error": "These weren't themselves checked against measurements. In 356 oxide cells both constants were a median 2% above those of a method in VASP, whose static constant erred by about 25% against measured oxides. That one was 1.6 to 1.8 times too high for five of nine films with much La or Zr, and only 0.4 to 0.6 of the four highest measured constants, those of Nb₂O₅, SrTa₂O₆, LaLuO₃ and a bismuth borate.", "electronic_dielectric_constant": 3.64, "static_dielectric_constant": 12.9, "mean_born_charges_e": {"B": 2.51, "O": -1.95, "Te": 4.25}}, "run_times": ["r²SCAN+rVV10 relaxation, perturbation theory with a field and Allen–Feldman sums in our DFT code (97 atoms): 556 s on 16 vCPUs (AMD EPYC)."]}